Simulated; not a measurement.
{"formula": "Sc5Rh4Si10", "space_group": "P4/mbm", "property": "Raman spectrum", "method": {"name": "harmonic modes at Γ, from force constants by perturbation theory in r²SCAN", "program": "The DFT code, with our own scripts for the modes and their symmetries", "known_error": "In our tests on 8 metals, half of 23 measured Raman lines were met within 2.1%, but three were 13 to 15% off."}, "notes": ["Only a few kinds of bond are examined in naming a mode's motion, so it may also stretch others.", "The lines' areas aren't calculated.", "The k-points can move a metal's low modes far: in our tests a denser mesh raised one by half in one metal, and made a large imaginary one real in another."], "caution": "Some of these results are doubtful; see the notes after them.", "values": {"lines_allowed_by_symmetry": 36, "strongest_line_cm-1": null, "strongest_line_percent_of_area": null, "strongest_line_efficiency_1e-9_per_cm_per_sr": null, "total_efficiency_1e-9_per_cm_per_sr": null, "lines": [{"frequency_cm-1": 76, "symmetry": "Eg", "kinetic_energy_and_motion": "Si 47%, Rh 28%, Sc 25%"}, {"frequency_cm-1": 93, "symmetry": "B1g", "kinetic_energy_and_motion": "Si 66%, Rh 34%"}, {"frequency_cm-1": 96, "symmetry": "A1g", "kinetic_energy_and_motion": "Rh 53%, Si 26%, Sc 21%"}, {"frequency_cm-1": 104, "symmetry": "B1g", "kinetic_energy_and_motion": "Si 55%, Sc 24%, Rh 22%"}, {"frequency_cm-1": 109, "symmetry": "Eg", "kinetic_energy_and_motion": "Rh 73%"}, {"frequency_cm-1": 121, "symmetry": "B2g", "kinetic_energy_and_motion": "Si 76%, Sc 21%; stretches Si–Si"}, {"frequency_cm-1": 124, "symmetry": "Eg", "kinetic_energy_and_motion": "Rh 58%, Si 30%"}, {"frequency_cm-1": 128, "symmetry": "B1g", "kinetic_energy_and_motion": "Rh 59%, Si 31%"}, {"frequency_cm-1": 132, "symmetry": "A1g", "kinetic_energy_and_motion": "Si 82%, Sc 16%"}, {"frequency_cm-1": 132, "symmetry": "B2g", "kinetic_energy_and_motion": "Sc 78%, Si 21%"}, {"frequency_cm-1": 138, "symmetry": "A1g", "kinetic_energy_and_motion": "Sc 74%, Rh 16%"}, {"frequency_cm-1": 151, "symmetry": "Eg", "kinetic_energy_and_motion": "Si 99%"}, {"frequency_cm-1": 161, "symmetry": "Eg", "kinetic_energy_and_motion": "Sc 75%"}, {"frequency_cm-1": 167, "symmetry": "B2g", "kinetic_energy_and_motion": "Rh 83%"}, {"frequency_cm-1": 168, "symmetry": "B1g", "kinetic_energy_and_motion": "Sc 86%"}, {"frequency_cm-1": 197, "symmetry": "B2g", "kinetic_energy_and_motion": "Rh 59%, Sc 32%"}, {"frequency_cm-1": 197, "symmetry": "A1g", "kinetic_energy_and_motion": "Rh 76%"}, {"frequency_cm-1": 202, "symmetry": "Eg", "kinetic_energy_and_motion": "Si 87%"}, {"frequency_cm-1": 211, "symmetry": "B2g", "kinetic_energy_and_motion": "Sc 60%, Rh 37%"}, {"frequency_cm-1": 212, "symmetry": "B1g", "kinetic_energy_and_motion": "Sc 63%, Si 23%"}, {"frequency_cm-1": 217, "symmetry": "A1g", "kinetic_energy_and_motion": "Sc 73%, Rh 24%"}, {"frequency_cm-1": 246, "symmetry": "B1g", "kinetic_energy_and_motion": "Rh 46%, Si 43%; stretches Rh–Si"}, {"frequency_cm-1": 290, "symmetry": "Eg", "kinetic_energy_and_motion": "Sc 62%, Si 38%"}, {"frequency_cm-1": 318, "symmetry": "B2g", "kinetic_energy_and_motion": "Si 95%; stretches Rh–Si"}, {"frequency_cm-1": 322, "symmetry": "A1g", "kinetic_energy_and_motion": "Si 90%; stretches Si–Si and Rh–Si"}, {"frequency_cm-1": 325, "symmetry": "B1g", "kinetic_energy_and_motion": "Si 92%; stretches Rh–Si"}, {"frequency_cm-1": 356, "symmetry": "B2g", "kinetic_energy_and_motion": "Si 93%; stretches Rh–Si"}, {"frequency_cm-1": 357, "symmetry": "A1g", "kinetic_energy_and_motion": "Si 86%; stretches Rh–Si"}, {"frequency_cm-1": 359, "symmetry": "B1g", "kinetic_energy_and_motion": "Si 85%; stretches Rh–Si"}, {"frequency_cm-1": 413, "symmetry": "Eg", "kinetic_energy_and_motion": "Si 85%, Rh 15%; stretches Rh–Si"}, {"frequency_cm-1": 414, "symmetry": "Eg", "kinetic_energy_and_motion": "Si 85%, Rh 15%; stretches Rh–Si"}, {"frequency_cm-1": 415, "symmetry": "B1g", "kinetic_energy_and_motion": "Si 91%; stretches Rh–Si"}, {"frequency_cm-1": 430, "symmetry": "B2g", "kinetic_energy_and_motion": "Si 93%; stretches Rh–Si and Si–Si"}, {"frequency_cm-1": 431, "symmetry": "A1g", "kinetic_energy_and_motion": "Si 94%; stretches Rh–Si and Si–Si"}, {"frequency_cm-1": 490, "symmetry": "A1g", "kinetic_energy_and_motion": "Si 98%; stretches Si–Si"}, {"frequency_cm-1": 491, "symmetry": "B2g", "kinetic_energy_and_motion": "Si 98%; stretches Si–Si"}], "optical_modes_by_where_symmetry_allows_them": {"Raman": "9A1g + 9B1g + 9B2g + 9Eg", "infrared": "6A2u + 19Eu", "neither Raman nor infrared": "4A1u + 9A2g + 6B1u + 3B2u"}}, "structure": {"cell": {"a": 12.341, "c": 4.044}, "sites": [["Sc", "2a", 0, 0, 0], ["Sc", "4h", 0.1137, 0.6137, 0.5], ["Sc", "4h", 0.3256, 0.8256, 0.5], ["Rh", "8i", 0.0205, 0.2458, 0], ["Si", "4g", 0.4341, 0.9341, 0], ["Si", "8i", 0.1637, 0.7992, 0], ["Si", "8j", 0.0039, 0.1537, 0.5]], "relaxed_in": "r²SCAN", "starting_structure": "a calculated one from the Materials Project"}, "ground_state": {"method": "r²SCAN", "program": "dft", "energy_above_hull_meV_per_atom": 32, "magnetic_order": "none"}, "notes_on_the_results": {"notes": ["In r²SCAN the crystal has no gap, so any laser would be in resonance.", "Its harmonic spectrum, by frozen waves, has a mode of 59i cm⁻¹ at Z, so the crystal may distort at 0 K, and all of this is for the undistorted structure."]}, "run_times": {"this_property": ["r²SCAN DFPT Γ-point phonons with their ground state (38 atoms, 144 k-points): 3.6 h on 16 vCPUs (Intel Xeon)."]}}